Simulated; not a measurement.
{"formula": "GaTiF5", "space_group": "C2/c", "property": "effective masses", "method": {"name": "r²SCAN+U without spin–orbit coupling or phonons, as the bare bands' conductivity masses, averaged over each edge's carriers at 300 K", "program": "The DFT code and BoltzTraP2 26.3.1", "known_error": "We have no test on bands as narrow as its electrons', whose masses depend strongly on the functional and the U, and whose real carriers often hop as small polarons."}, "notes": ["A carrier's mass is the harmonic mean over directions.", "The distance to the next band is the least at one k-point, among the states within 0.1 eV of the edge.", "Values are capped at 50 mₑ. A heavier mass is only rough, and the interpolation's noise can make it far too light.", "Coordinates of k are in the reciprocal axes of the conventional cell.", "The remaining notes are on the crystal's structure and ground state.", "In our tests on five chlorides and bromides, the gap in r²SCAN with a U was up to 1.5 eV too narrow. We have tested no fluoride, whose gap may be several eV too narrow."], "caution": "Some of these results are doubtful; see the notes after them.", "structure": {"cell": {"a": 7.821, "b": 7.557, "c": 7.439, "beta": 98.62}, "sites": [["Ga", "4e", 0, 0.4596, 0.25], ["Ti", "4a", 0, 0, 0], ["F", "4e", 0, 0.9194, 0.25], ["F", "8f", 0.0673, 0.2244, 0.0878], ["F", "8f", 0.2276, 0.063, 0.514]], "relaxed_in": "r²SCAN+U (U = 1.4 eV on Ti)", "starting_structure": "a calculated one from the Alexandria database"}, "values": {"electron_mass_mₑ": 7.5, "electron_masses_by_direction_mₑ": {"along c": 2.5, "along b": "over 50", "normal to the bc plane": "over 50"}, "electron_density_of_states_mass_mₑ": 17, "effective_density_of_conduction_states_at_300_K_per_cm3": 1.8e+21, "conduction_bottom_at": "zone-boundary point k = (1, 0, 0)", "distance_to_the_next_conduction_band_eV": 0.05, "hole_mass_mₑ": 1.6, "hole_masses_by_direction_mₑ": {"at 3° from the normal to the ab plane": 0.96, "along b": 1.8, "at 3° from a": 3.0}, "hole_density_of_states_mass_mₑ": 2.3, "effective_density_of_valence_states_at_300_K_per_cm3": 8.7e+19, "valence_top_at": "Γ", "distance_to_the_next_valence_band_eV": 0.72}, "ground_state": {"method": "r²SCAN+U", "program": "dft", "energy_above_hull_meV_per_atom": 169, "magnetic_order": "none"}, "notes_on_the_results": {"notes": ["The conduction band comes within 0.02 eV of its bottom at Γ too.", "Electrons, whose edge lies at the zone-boundary point k = (1, 0, 0): 2.54 mₑ along c, 200 along b and 290 normal to the bc plane, with a harmonic mean of 7.45. Their band comes within 0.02 eV of that edge at Γ, where the gap counts as direct. Their density-of-states mass, with all bands and valleys, is 17.3 mₑ. At the edge's own wavevector, the next band lies 0.10 eV higher. Among the states within 0.1 eV of the edge, that vertical distance falls to about 0.05 eV.", "HSE06 puts the valence top at zone-boundary point k = (1, 0, 0), so the holes' masses may differ from these.", "The remaining notes are on the crystal's structure and ground state.", "The crystal's relaxation moved far from the starting structure."]}, "run_times": {"this_property": ["r²SCAN+U single point with band energies, 5 runs (14 atoms, 192 k-points): from 8 s (bands at 77 k-points) to 21 s (bands at 264 k-points) on 16 vCPUs (AMD EPYC), summing to 82 s.", "BoltzTraP2, band interpolation and Boltzmann transport (14 atoms, 6 bands, 600 irreducible k-points): 6 s on 4 vCPUs (AMD EPYC).", "Together these used 22 vCPU-minutes."]}}